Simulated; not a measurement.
{"formula": "BaPd3Ga2", "space_group": "P6/mmm", "property": "optical response and colour of a metal", "method": {"name": "r²SCAN", "program": "dft", "known_error": "In our tests on 21 metals, its reflectance near 633 nm missed the measured one by 4 percentage points in the median, but by 19 to 28 in copper, TiN and AuAl₂, and in an earlier test by 38 in VN."}, "notes": ["The spectrum is that of independent particles, without local fields or spin–orbit coupling. The free electrons' damping isn't calculated, but taken as 0.1 eV. The transitions between bands are smeared by 0.1 eV, and their lifetimes, which would smooth peaks and dips, are left out.", "The lowest plasmon is taken as the first energy at which ε₁ rises through zero with an ε₂ under 2, or under 5 if that zero is sharp. The strongest peak of energy loss can lie far higher. Over 8 eV ε₁ often grazes zero, so the plasmon can be many eV wide, and another zero could have counted. Its energy hasn't been tested against measurement."], "values": {"unscreened_plasma_energy_of_free_electrons_eV": 4.74, "least_unscreened_plasma_energy_over_polarisations_eV": 2.56, "polarisation_of_plasmon_and_onset": "along c", "lowest_plasmon_eV": 11.27, "interband_onset_eV": null, "reflectance_percent": {"450 nm": 44, "550 nm": 60, "633 nm": 64, "650 nm": 64}, "permittivity_at_633_nm": {"ε1": -8.4, "ε2": 13}, "interband_ε2": {"0.5 eV": 32, "0.75 eV": 29, "1 eV": 23, "1.25 eV": 20, "1.5 eV": 28, "2 eV": 12, "3 eV": 9.1, "5 eV": 5.5}, "plasmonic_quality_−ε1/ε2_at_633_nm": 0.62, "colour_CIELAB": {"L*": 82, "a*": -1, "b*": 14, "C*": 14}, "sunlight_absorbed_by_an_opaque_piece_percent": 40, "daylight_through_a_10_nm_film_percent": 35, "width_of_hyperbolic_range_eV": 0.0, "absorption_of_a_small_sphere_in_water_um2_per_um3": {"400 to 700 nm": 22, "700 to 1350 nm": 5.0}, "mean_interband_ε2_from_800_to_2500_nm": 25}, "structure": {"cell": {"a": 5.818, "c": 3.944}, "sites": [["Ba", "1a", 0, 0, 0], ["Pd", "3g", 0.5, 0, 0.5], ["Ga", "2c", "1/3", "2/3", 0]], "relaxed_in": "r²SCAN", "starting_structure": "a calculated one from the Alexandria database"}, "ground_state": {"method": "r²SCAN", "program": "dft", "energy_above_hull_meV_per_atom": 0, "magnetic_order": "none"}, "notes_on_the_results": {"notes": ["A reflectance is a flat surface's at normal incidence, and the colour is that of its mirror reflection in daylight. They and ε are means over polarisations. The film is free-standing, and the sunlight is AM1.5G. The sphere is far smaller than the wavelength, and a value for a range is a mean over photon energy.", "The crystal is so anisotropic that the film is calculated from the whole tensor of ε, and not from its mean. The film's value is the daylight that passes through flat grains which are much wider than the wavelength, averaged over all their orientations, for unpolarised light that falls face on. A single crystal 10 nm thick would pass 32 to 39%, depending on its orientation. A film whose grains are far smaller than its thickness would pass 36%, by Bruggeman's effective medium. We haven't tested either model of the grains against a measured film, and grains of a size between them can give a value outside both.", "The free electrons' plasma energy is 4.74 eV (2.6 across c and 7.4 along c). The plasmon is given for light polarised along c, where the crystal conducts best. That polarisation's ε₁ first rises through zero at 3.91 eV, but with an ε₂ of 4.3 that is too damped to count as a plasmon. With such a loss a zero counts only if its width is under a fifth of its energy, and this one's width is 2.39 eV. The lowest zero that is sharp, or has little loss, is the plasmon at 11.27 eV.", "Up to 8 eV, the mean ε₂ of the transitions between bands has local peaks of 29 at 1.5 eV and 9.3 at 3.1 eV. For light polarised along c, the ε₂ of the transitions between bands is already over 1 at 0.3 eV, the lowest energy that is looked at, so no onset is given. A clear window, in which it stays under 1 just above the plasmon, is looked for only where the plasmon lies under 5 eV.", "At 633 nm, by axis, ε is −1.1 + 16i across c and −23 + 7.9i along c. Depending on the polarisation, it reflects 52% across c and 88% along c, a contrast of 36 points.", "The absorption of a small sphere of it in water has no strong, clear peak between 0.5 and 5 eV, but rises to 77 μm² per μm³ by 5 eV. The sphere's plasmon needs ε₁ near −3.5 and a small ε₂.", "From 3.92 eV to 6.05 eV, ε₁ is negative for one polarisation and positive for another, and that is the widest of several such stretches. But to count as hyperbolic it has to be larger in size than ε₂ in both, and no such range is 0.05 eV wide. Within that stretch it comes nearest at 4.46 eV, where ε is −1.8 + 7.2i across c and 1.5 + 5.8i along c."]}, "run_times": {"this_property": ["r²SCAN single point with independent-particle optics (6 atoms, 704 k-points, 100 bands, k·p interpolation between the k-points): 57 s on 4 vCPUs (AMD EPYC)."]}}